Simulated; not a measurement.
{"formula": "LiIO3", "space_group": "P4_2/n", "property": "band gap", "method": {"name": "HSE06, without phonons or spin–orbit coupling, but for the values that name the coupling", "program": "dft", "known_error": "In our tests on crystals other than halides to which it gave 4 to 6 eV, HSE06 missed 14 measured band gaps by 0.4 eV on average, nearly always too narrow, and 28 edges of absorption by as much, either way."}, "notes": ["The change that spin–orbit coupling makes to the gap is from HSE06 made self-consistent with it."], "values": {"band_gap_eV": 5.2, "gap_type": "indirect", "valence_top_at": "Γ", "conduction_bottom_at": "A", "least_direct_gap_eV": 5.26, "least_direct_gap_at": "A", "band_gap_with_spin_orbit_eV": 5.17, "least_direct_gap_with_spin_orbit_eV": 5.22}, "measured": ["Measured on LiIO3 (P63): band gap 4.37 eV (298 K).", "Measured on LiIO3 (P63): band gap 4.0 eV (room-temperature experimental gap).", "Measured on LiIO3 (P63): optical gap 4.0 eV (single crystal, approximate one-photon absorption edge)."], "structure": {"origin_choice": 2, "cell": {"a": 9.786, "c": 6.117}, "sites": [["Li", "8g", 0.069, 0.2282, 0.1017], ["I", "8g", 0.0328, 0.7424, 0.3823], ["O", "8g", 0.0556, 0.3431, 0.8384], ["O", "8g", 0.0823, 0.2977, 0.3948], ["O", "8g", 0.1192, 0.8338, 0.9364]], "relaxed_in": "r²SCAN", "starting_structure": "a measured one from the Crystallography Open Database"}, "ground_state": {"method": "r²SCAN", "program": "dft", "energy_above_hull_meV_per_atom": 0, "band_gap_eV": 4.27, "band_gap_with_spin_orbit_eV": 4.23, "magnetic_order": "none"}, "run_times": {"this_property": ["HSE06 single point with band energies (40 atoms, 8 k-points, bands at 3 k-points): 33 s on 16 vCPUs (Intel Xeon).", "HSE06 single point (40 atoms, 8 k-points): 13 s on 16 vCPUs (AMD EPYC).", "HSE06+SOC single point (40 atoms, 8 k-points): 93 s on 32 vCPUs (Intel Xeon).", "Together these used 62 vCPU-minutes."]}}